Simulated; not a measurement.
{"formula": "Ca3Ir4Ge4", "space_group": "I-43m", "property": "Bader charges", "method": {"name": "r²SCAN, with Bader's analysis of the density", "program": "our DFT code", "known_error": "In our tests on over 100 crystals, our DFT code's and VASP's mean charges of an element differed by 0.01 e in the median, and by about 0.3 e at most, in perchlorates, where our DFT code's match a calculation with all the electrons."}, "notes": ["A Bader charge is not an oxidation state: in a salt it's usually smaller, and in an alloy it also counts how the atoms share the space.", "Our own script averages the atoms' charges, and gives any maximum of the density on a bond between two like atoms of a non-metal or metalloid to those atoms.", "Electrons between the atoms, as in an electride, count as an atom's unless the density has a maximum there.", "The values leave out spin–orbit coupling."], "structure": {"cell": {"a": 7.583}, "sites": [["Ca", "6b", 0, 0.5, 0.5], ["Ir", "8c", 0.1346, 0.1346, 0.1346], ["Ge", "8c", 0.3132, 0.3132, 0.3132]], "relaxed_in": "r²SCAN", "starting_structure": "a calculated one from the Materials Project"}, "values": {"mean_charges_e": {"Ca": 1.43, "Ir": -1.16, "Ge": 0.09}, "mean_basin_volumes_Å3": {"Ca": 14.3, "Ir": 24.5, "Ge": 19.2}}, "ground_state": {"method": "r²SCAN", "program": "our DFT code", "energy_above_hull_meV_per_atom": 0, "magnetic_order": "none"}, "run_times": {"this_property": ["Our DFT code, r²SCAN single point with Bader charges (11 atoms, 8×8×8 k-mesh): 25 s on 4 vCPUs (AMD EPYC)."]}}